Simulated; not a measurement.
{"formula": "TiAuAl", "space_group": "P6_3/mmc", "property": "altermagnetism and spin splitting", "method": {"name": "r²SCAN", "program": "dft", "known_error": "Its classing of a given order agreed with a second analysis for all 137 antiferromagnets in our tests, so it is as sure as the calculated order and structure."}, "notes": ["The values leave out spin–orbit coupling.", "The remaining notes are on the crystal's structure and ground state.", "r²SCAN can give a metal moments that are too large, or that the real one lacks, and can choose the wrong order."], "caution": "The crystal's structure or ground state is in some doubt; see the notes after the results.", "structure": {"cell": {"a": 4.406, "c": 5.844}, "sites": [["Ti", "2a", 0, 0, 0], ["Au", "2c", "1/3", "2/3", 0.25], ["Al", "2d", "1/3", "2/3", 0.75]], "relaxed_in": "r²SCAN", "starting_structure": "a calculated one from the Materials Project"}, "values": {"is_altermagnet": false, "largest_spin_moment_within_a_sphere_μB": 0.81, "best_other_order_less_best_altermagnet_meV_per_magnetic_atom": -50}, "ground_state": {"method": "r²SCAN", "program": "dft", "energy_above_hull_meV_per_atom": 0, "magnetic_order": "antiferromagnetic"}, "notes_on_the_results": {"notes": ["In the calculated order, spins are parallel out to 2.92 Å, and opposed in 2/3 of the Ti–Ti pairs at 4.41 Å and in 2/3 at 5.29 Å. The real crystal's pattern can be another.", "It isn't an altermagnet, since a translation takes one spin's atoms to the other's, which makes the two spins' bands the same at every k-point. Of the orders that were searched, the best altermagnet lies 50 meV per Ti higher. That compares the best order of each sort on the structure and k-points of the search's rougher runs, and so leaves out what each gains by relaxing.", "The remaining notes are on the crystal's structure and ground state.", "A non-collinear magnetic order, of which none was calculated, is likely to be lower.", "In its magnetic order, a distortion strains the crystal by up to 0.2%, which is averaged out in the structure that is given."]}}